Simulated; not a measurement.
{"formula": "Cr5S6", "space_group": "P-31c", "property": "pair of antisites", "of": {"defect": "Cr and S on each other's sites", "ends_as": "another defect, in which an exchanged atom lies far from the site that it was given", "charge": 0}, "method": {"name": "r²SCAN supercell, relaxed in a fixed cell", "program": "dft", "known_error": "It wasn't checked against measurement; in our tests larger cells changed it by up to 0.52 eV, and may change it by more where the two atoms aren't neighbours or leave their sites."}, "notes": ["Two nearby atoms of unlike elements, from among Cr and S, were exchanged in a ferrimagnetic supercell of 66 atoms that repeats every 10.4 Å, and all atoms were relaxed in the fixed cell.", "An element's sites are numbered in the order in which the structure lists them.", "The remaining notes are on the crystal's structure and ground state.", "Without a U, r²SCAN can turn an insulating sulfide or selenide with moments into a metal, as r²SCAN did GaV₄S₈ in our tests, though most such metals had no gap in HSE06 either.", "r²SCAN can give a metal moments that are too large, or that the real one lacks, and can choose the wrong order.", "r²SCAN's large moments on Cr made several metals' volumes over 5% too large in our tests."], "caution": "The crystal's structure or ground state is in some doubt; see the notes after the results.", "values": {"energy_to_exchange_two_nearby_atoms_eV": 5.5}, "structure": {"cell": {"a": 6.026, "c": 11.624}, "sites": [["Cr", "2a", 0, 0, 0.25], ["Cr", "2b", 0, 0, 0], ["Cr", "2c", "1/3", "2/3", 0.25], ["Cr", "4f", "1/3", "2/3", -0.0075], ["S", "12i", 0.0093, 0.3382, 0.1195]], "relaxed_in": "r²SCAN", "starting_structure": "a measured one from the Crystallography Open Database"}, "ground_state": {"method": "r²SCAN", "program": "dft", "energy_above_hull_meV_per_atom": 0, "magnetic_order": "ferrimagnetic"}, "notes_on_the_results": {"notes": ["The cheapest pair that stays exchanged is Cr1–S (4.29 Å), whose exchange takes 5.50 eV.", "The exchanged Cr ends 2.5 Å from the site that it was given, so the energy is that of what the swap turns into, and not of a plain pair of antisites. The distances that shorten by 0.4 Å or more, to under 3.6 Å, are 1 Cr–S from 2.91 to 2.28 Å, 1 S–S from 2.52 to 1.98 Å, 3 Cr–S from 3.58 to 2.44 Å, 1 Cr–S from 3.69 to 2.44 Å, 1 Cr–Cr from 4.80 to 2.90 Å, 1 Cr–S from 5.10 to 2.62 Å and 6 more, which may include new bonds. In all, 2 S and 1 Cr move by 0.6 to 2.5 Å.", "The exchanged atoms' moments: Cr −3.3 μB, against +3.4 on its own site. Each is counted in a sphere whose size follows the atom's shortest bond, so part of a change can come from that. It changes the crystal's net moment by −8.29 μB.", "A learned potential (PET-OMat) gave DFT its first guesses. It also pushed the atoms around this pair to look for other minima, and the lowest that it reached in that way led DFT to a higher form. Also relaxed: Cr3–S (4.33 Å) from a pushed guess, 0.14 eV higher; Cr3–S (4.33 Å) from its first guess, 0.18 eV higher; Cr3–S (4.76 Å) from a pushed guess, 0.48 eV higher; Cr1–S (4.29 Å) from a pushed guess, 0.56 eV higher; Cr1–S (4.74 Å), 0.75 eV higher; Cr3–S (4.76 Å) from its first guess, 0.90 eV higher. Part of that comparison is only on the relaxation's coarser k-points. Cr1–S (2.52 Å), Cr3–S (2.48 Å), Cr4–S (2.43 Å), Cr2–S (2.44 Å) and Cr4–S (2.46 Å) don't count, since on relaxing one of the two atoms goes back to its own site. But the exchange of Cr1–S (2.52 Å) then leaves another defect, with an atom of Cr 2.8 Å from the nearest Cr site. That takes only about 0.4 eV, on the relaxation's k-points and with no further check, so the crystal may disorder more easily than its swap suggests. Further pairs were relaxed only with that potential, which puts Cr4–S (4.32 Å) and Cr4–S (4.18 Å) higher, though it can misrank them, but can't rule out Cr4–S (4.80 Å), Cr2–S (4.25 Å) and Cr2–S (4.86 Å). The relaxation kept any symmetry that the pair has, which may be all that stops its atoms from going back.", "The remaining notes are on the crystal's structure and ground state.", "The Cr ions lie on a symmetry axis and, by a rough count from the net moment, may have their d level partly filled, and no run started from a Jahn–Teller distortion that alternates from ion to ion. So r²SCAN could have missed a gap that needs such a distortion, or an order of the orbitals or charges."]}, "run_times": {"this_property": ["The learned potential PET-OMat, relaxations of a supercell with an antisite pair, 2 runs (66 atoms): 37 s (5 defect positions) and 1.7 min (9 defect positions) on 16 vCPUs (AMD EPYC).", "r²SCAN relaxation in a fixed cell, 21 runs (66 atoms, 18 k-points, spin-polarised): from 83 s (5 steps) to 7.9 min (23 steps) on 16 vCPUs (AMD EPYC), summing to 92 min.", "r²SCAN single point, 17 runs (spin-polarised): from 23 s (22 atoms, 54 k-points) to 10 min (66 atoms, 144 k-points) on 16 vCPUs (AMD EPYC), summing to 41 min.", "Together these used 36 vCPU-hours.", "Its runs, timed or not, include those on the perfect crystal."]}}